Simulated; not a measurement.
{"formula": "Ti2MnPt9", "space_group": "P4/mmm", "property": "relaxed structure and formation energy", "method": {"name": "r²SCAN", "program": "our DFT code", "known_error": "On magnetic metals in our tests, it missed measured formation enthalpies by 0.08 eV per atom and volumes by 2% on average. Its competing phases and elements may have used any of our builds. Put on one zero, their energies agreed within 0.13 meV per atom in nine of ten, but about one magnetic run in fifty ended in another state."}, "notes": ["A learned potential took the relaxation's first steps, and DFT finished it. No distortion of lower symmetry was looked for, except any that an order of spins or orbitals brings, so the crystal may be unstable against one.", "The values with spin–orbit coupling rest on a further run, with no atom moved and the spins started along c. All the others leave it out. In our tests on six compounds, our DFT code and VASP differed by 0.01 eV per atom on average in the coupling's effect on the formation energy.", "The hull is built from a list of measured and predicted phases of these elements, in the same method. Most of those were relaxed by a learned potential and then loosely by DFT, which in a few left the potential's cell as it was.", "In our tests the cohesive energies of 22 transition metals missed by 0.4 eV per atom on average, and a compound carries its elements' errors in proportion.", "The states at the Fermi level are averaged over about 0.1 eV.", "A label such as Pt1 counts that element's sites, in the structure's order.", "The formation energy is relative to ω-Ti (lower in r²SCAN than its usual form), antiferromagnetic δ-Mn (lower in r²SCAN than its usual form) and fcc Pt.", "Our list of phases has no other structure of this formula, so none was compared.", "r²SCAN can give a metal moments that are too large, or that the real one lacks, and can choose the wrong order."], "caution": "Some of these results are doubtful; see the notes after them.", "structure": {"cell": {"a": 3.92, "c": 11.743}, "sites": [["Ti", "2g", 0, 0, 0.3286], ["Mn", "1a", 0, 0, 0], ["Pt", "1c", 0.5, 0.5, 0], ["Pt", "2e", 0, 0.5, 0.5], ["Pt", "2h", 0.5, 0.5, 0.3349], ["Pt", "4i", 0, 0.5, 0.1703]], "relaxed_in": "r²SCAN", "before_relaxation": {"source": "a calculated one from the Alexandria database", "space_group": "P4/mmm", "cell": {"a": 3.944, "c": 11.825}, "sites": [["Ti", "2g", 0, 0, 0.3285], ["Mn", "1a", 0, 0, 0], ["Pt", "1c", 0.5, 0.5, 0], ["Pt", "2e", 0, 0.5, 0.5], ["Pt", "2h", 0.5, 0.5, 0.3346], ["Pt", "4i", 0, 0.5, 0.1696]]}}, "values": {"formation_energy_eV_per_atom": -0.813, "energy_above_hull_meV_per_atom": 0, "cohesive_energy_eV_per_atom": 6.12, "band_gap_eV": 0.0, "states_at_fermi_level_per_eV_per_atom": 0.58, "unenhanced_sommerfeld_coefficient_mJ_per_K2_per_mol_of_atoms": 1.36, "density_g_per_cm3": 17.55, "volume_Å3_per_atom": 15.03, "magnetic_order": "antiferromagnetic", "kind_of_order_is_decided_in_this_method": false, "net_moment_μB_per_formula_unit": 0.0, "formation_energy_with_spin_orbit_eV_per_atom": -0.791, "band_gap_with_spin_orbit_eV": 0.0, "states_at_fermi_level_with_spin_orbit_per_eV_per_atom": 0.61, "dimensions_of_bonding": 3, "is_polar": false, "nearest_neighbours_Å": {"Ti–Pt": 2.7, "Pt–Pt": 2.75, "Mn–Pt": 2.77}, "neighbours": {"Ti": "12 Pt (4 at 2.70, 4 at 2.77 and 4 at 2.81 Å) [cuboctahedron]", "Mn": "12 Pt (4 at 2.77 and 8 at 2.80 Å) [cuboctahedron]", "Pt1": "4 Mn at 2.77 Å and 8 Pt at 2.80 Å [cuboctahedron]", "Pt2": "8 Pt (4 at 2.76 and 4 at 2.77 Å) and 4 Ti at 2.81 Å [cuboctahedron]", "Pt3": "8 Pt (4 at 2.75 and 4 at 2.76 Å) and 4 Ti at 2.77 Å [cuboctahedron]", "Pt4": "2 Ti at 2.70 Å, 8 Pt (2 at 2.75, 4 at 2.77 and 2 at 2.80 Å) and 2 Mn at 2.80 Å [cuboctahedron]"}, "shortest_distances_of_other_pairs_Å": {"Ti–Mn": 3.86, "Ti–Ti": 3.92, "Mn–Mn": 3.92}, "lowest_mixture_of_other_formulas": [{"formula": "Ti3MnPt12", "space_group": "P4/mmm", "share_of_atoms": 0.667, "formation_energy_eV_per_atom": -0.843, "structure_is_from": "Alexandria"}, {"formula": "TiMnPt6", "space_group": "P4/mmm", "share_of_atoms": 0.333, "formation_energy_eV_per_atom": -0.748, "structure_is_from": "Alexandria"}], "energy_above_that_mixture_meV_per_atom": -1}, "notes_on_the_results": {"notes": ["The relaxed crystal is itself among the listed phases, one from Alexandria.", "The magnetic order is undecided, since the lowest states are too close to rank with confidence."]}, "run_times": {"relaxation_and_ground_state": ["The learned potential PET-OMat, first guess at the structure, which DFT may not use (12 atoms): 11 s on 4 vCPUs (AMD EPYC).", "Our DFT code, r²SCAN single point, 5 runs (12 atoms, spin-polarised): from 14 s (50 k-points) to 20 s (256 k-points, light settings) on 4 vCPUs (AMD EPYC), summing to 88 s.", "Our DFT code, r²SCAN single point, 9 runs (spin-polarised): from 13 s (24 atoms, 100 k-points, light settings) to 64 s (48 atoms, 64 k-points, light settings) on 16 vCPUs (AMD EPYC), summing to 3.9 min.", "Our DFT code, r²SCAN relaxation (12 atoms, 196 k-points, spin-polarised, 4 steps): 15 s on 16 vCPUs (AMD EPYC).", "Our DFT code, r²SCAN single point with band energies (24 atoms, 300 k-points, bands at 120 k-points, spin-polarised): 95 s on 16 vCPUs (AMD EPYC).", "Our DFT code, r²SCAN single point with density of states (24 atoms, 48 k-points, 384-point k-mesh for the density of states, spin-polarised): 41 s on 16 vCPUs (AMD EPYC).", "Our DFT code, r²SCAN+SOC single point with density of states (24 atoms, 48 k-points, 384-point k-mesh for the density of states): 3.8 min on 16 vCPUs (AMD EPYC).", "Together these used 2.8 vCPU-hours."]}}